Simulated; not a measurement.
{"formula": "Cs2Sn2O3", "space_group": "Pnma", "property": "Bader charges", "method": {"name": "r²SCAN+rVV10, with Bader's analysis of the density", "program": "our DFT code", "known_error": "In our tests on over 100 crystals, our DFT code's and VASP's mean charges of an element differed by 0.01 e in the median, and by about 0.3 e at most, in perchlorates, where our DFT code's match a calculation with all the electrons."}, "notes": ["A Bader charge is not an oxidation state: in a salt it's usually smaller, and in an alloy it also counts how the atoms share the space.", "Our own script averages the atoms' charges, and gives any maximum of the density on a bond between two like atoms of a non-metal or metalloid to those atoms.", "The values leave out spin–orbit coupling.", "The remaining notes are on the crystal's structure and ground state.", "The gap in r²SCAN+rVV10 is typically 20 to 30% too narrow, by our tests."], "values": {"mean_charges_e": {"Cs": 0.8, "Sn": 1.21, "O": -1.34}, "mean_basin_volumes_Å3": {"Cs": 37.6, "Sn": 29.6, "O": 16.3}}, "structure": {"cell": {"a": 13.623, "b": 6.087, "c": 8.839}, "sites": [["Cs", "4c", 0.0934, 0.25, 0.1662], ["Cs", "4c", 0.3701, 0.25, 0.9693], ["Sn", "4c", 0.1318, 0.25, 0.7221], ["Sn", "4c", 0.303, 0.25, 0.4226], ["O", "4c", 0.1587, 0.25, 0.4944], ["O", "8d", 0.2264, 0.5026, 0.7691]], "relaxed_in": "r²SCAN+rVV10", "starting_structure": "a measured one from the Crystallography Open Database"}, "ground_state": {"method": "r²SCAN+rVV10", "program": "our DFT code", "energy_above_hull_meV_per_atom": 0, "magnetic_order": "none"}, "run_times": {"this_property": ["Our DFT code, r²SCAN+rVV10 single point with Bader charges (28 atoms, 48 k-points): 25 s on 16 vCPUs (AMD EPYC)."]}}